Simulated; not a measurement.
{"molecule": "SiMe3(OH)", "what": "How hydroxytrimethylsilane ionises, takes up an electron and breaks into ions, in the gas", "formula": "C3H10OSi", "ligands": {"Me": "methyl", "OH": "hydroxo"}, "about": "Each species is calculated as one molecule in vacuum, in its lowest form found. Molecules are chosen to fill series, and some have never been made.", "series": ["The ions of MMe3(OH), in the gas", "The ions of Si(OH)X3, in the gas", "The ions of SiMe3X, in the gas", "The ions of SiMeₙ(OH), in the gas", "The ions of SiMe₄₋ₙ(OH)ₙ, in the gas", "Ions by the loss of Me from MMe3(OH), in the gas", "Ions by the loss of X from Si(OH)X3, in the gas", "Ions by the loss of Me from SiMe3X, in the gas", "Ions by the loss of Me from SiMeₙ(OH), in the gas", "Ions by the loss of Me from SiMe₄₋ₙ(OH)ₙ, in the gas", "Ions by the loss of OH from MMe3(OH), in the gas", "Ions by the loss of OH from Si(OH)X3, in the gas", "Ions by the loss of X from SiMe3X, in the gas", "Ions by the loss of OH from SiMeₙ(OH), in the gas", "Ions by the loss of OH from SiMe₄₋ₙ(OH)ₙ, in the gas"], "method": {"program": "PySCF 2.15.1, with density fitting. Our own code converges most of its orbitals, by direct minimisation, moves the atoms, and does some of its sums in a faster order.", "structures": "Relaxed in ωB97X-D3(BJ) and def2-TZVP (def2-SVP on C and H past 12 atoms), with core potentials beyond Kr, and with diffuse s and p functions for an anion. Differences of its forces gave the harmonic vibrations. Hirshfeld's charges and spins rest on spherical, spin-restricted Hartree–Fock atoms in their ground configurations, with fractional fillings.", "search": "A neutral's shapes, conformers and spins were searched with the learned potential OrbMol-v2, and then with DFT. Each ion was relaxed in its likely spins, first in def2-SVP, from the neutral's structure, from forms that the potential proposed and, with up to 8 atoms, from stretched and bent ones. It's the lowest form that any start reached, even if its bonds changed. Other isomers weren't searched for, and may lie lower.", "energies": "Differences of single points on those structures, with all electrons and scalar relativity (X2C), in x2c-TZVPPall with diffuse s, p and d functions (on H, x2c-TZVPall with a diffuse s). Each electronic state is the lowest found in ωB97X-D3(BJ), and the other methods start from it. Open shells are unrestricted, and so is a singlet where that was found to lower it. The main method is ωB97M-V, whose VV10 term is added after convergence, and B2GP-PLYP is a double hybrid. Each species has the spin that is lowest in ωB97M-V, unless all three other functionals put another lower. PBE0, and r²SCAN more so, tend to spread a hole or an extra electron too widely, which makes such ions too stable. An anion counts only if it holds its electron, in ωB97M-V and at its own structure, since the energy of one that doesn't depends on the basis.", "CCSD(T)": "On BHandHLYP's determinant of the same state, in x2c-QZVPPall with diffuse s to f functions (on H, x2c-TZVPPall with diffuse s and p). The empty orbitals are cut to the natural ones with fillings over about 10⁻⁴, and MP2 adds the rest. The valence is correlated, with the outer core of groups 1 to 12 and the filled d shell of groups 13 and 14. It isn't extrapolated to a complete basis.", "shared_terms": "Every method's value includes the same spin–orbit shift, from two-component X2C with Boettger's screening, in a split-valence basis, with 30% exact and 70% non-collinear Slater exchange, whose spin part is scaled where a transition metal's spin would otherwise change. In tests that scaling itself lowered a state by up to 0.14 eV (2% of an ionisation energy), and which states had it isn't recorded. The shift can also miss much of a degenerate level's lowering, which matters most in small radicals of heavy metals. Adiabatic values and thresholds are for 0 K, with the same unscaled zero-point energies. Vertical ones have none. An affinity is positive where the anion lies below the neutral.", "neutrals_whose_search_was_refined_in_PBE0-D3(BJ)_in_dft": ["SiMe3(OH)", "SiMe2(OH)", "CH3", "SiMe3", "OH"]}, "checks_against_measurements": ["On 58 measured vertical ionisation energies of main-group molecules (all closed-shell, and mostly halides, hydrides and organics), ωB97M-V is off by a mean of 0.14 eV (1.3%), which passes the limit of 3% that was set beforehand, as do its trends. It had no case like this one, so this counts as unchecked.", "On 34 measured adiabatic ionisation energies of main-group molecules (mostly small hydrides, halides and alkyls, and none of Ga, In, Sn or Zn), ωB97M-V is off by a mean of 0.16 eV (1.6%), which passes the limit of 3% that was set beforehand, as do its trends. It had no case like this one, so this counts as unchecked.", "On 16 measured thresholds of dissociative ionisation (of halomethanes, three hydrides and three carbonyls), ωB97M-V is off by a mean of 0.25 eV (2.1%), which passes the limit of 3% that was set beforehand, as do its trends. It had no case like this one, so this counts as unchecked.", "Vertical affinities and the other thresholds have no check of their own."], "check_of_the_search": "120 of these molecules, of up to 25 atoms, were drawn at random and calculated again from other starts, with twice the search. Of 63 main-group ones, 59 kept their ionisation energies and adiabatic affinity within 0.05 eV (about 0.5% of an ionisation energy), and in 1 a value changed by over 0.2 eV or only one search found the ion. Of 57 with a transition metal, 54 kept their ionisation energies and adiabatic affinity within 0.05 eV (about 0.5% of an ionisation energy), and in none a value changed by over 0.2 eV or only one search found the ion.", "check_in_a_second_code": "Psi4 1.11 repeated ωB97M-V's single points for 56 small molecules drawn at random, from its own first guess and with no search for the electronic state. Of 99 adiabatic ionisation energies and affinities, 88 agree within 0.02 eV (about 0.2% of an ionisation energy, or 1% of an affinity), and 9 differ by over 0.1 eV. In 8 of those Psi4's total energies are the higher, as they would be if it stopped in a higher state. The median difference is 0.3 meV. ", "ionisation": {"vertical_ionisation_energy": {"eV": {"ωB97M-V": 10.23, "PBE0-D3(BJ)": 9.94, "r²SCAN-D4": 9.73, "B2GP-PLYP-D3(BJ)": 10.23, "CCSD(T)": 10.43}, "agreement": "They agree on its sign, and span 0.70 eV (7% of ωB97M-V's).", "of_which_eV": {"spin–orbit": 0.0}}, "adiabatic_ionisation_energy": {"eV": {"ωB97M-V": 9.35, "PBE0-D3(BJ)": 9.2, "r²SCAN-D4": 9.07, "B2GP-PLYP-D3(BJ)": 9.32, "CCSD(T)": 9.46}, "agreement": "They agree on its sign, and span 0.39 eV (4% of ωB97M-V's).", "of_which_eV": {"zero-point": -0.07, "spin–orbit": 0.0}}, "the_ion's_relaxation_from_the_neutral's_structure_in_ωB97M-V_eV": -0.81, "the_orbital_that_is_emptied_in_ωB97M-V": {"percent_on": {"C 2p": 54, "O 2p": 27, "Si 3p": 7, "H 1s": 6}, "rms_radius_Å": 1.9, "without_that_electron_it_is_a": "doublet"}}, "attachment": {"notes": ["At the neutral's structure, SiMe3(OH)⁻ isn't bound in these calculations, so no vertical affinity is given.", "No form of SiMe3(OH)⁻ was found that holds its electron and lies less than 1 eV above SiMe3(OH), in ωB97X-D3(BJ) and without zero-point energy."]}, "breaking": {"a_threshold_is": "The least energy that an electron has to bring, for two parts at rest in their lowest forms. An ion can appear later than that, since no barrier or rate of breaking is calculated, and attachment happens only at the molecule's resonances, which aren't calculated either. A negative threshold means that the step gives out energy. To break a bond into neutrals or an ion pair, an electron usually has to excite the molecule first, which can take several eV more than the energy given. Only the breaks that are listed were calculated, and another, such as one within a ligand or the loss of H2 or HX, may need less.", "breaks": [{"parts": [{"species": "SiMe2(OH)", "name": "hydroxodimethylsilicon", "spins": {"SiMe2(OH)": "doublet", "SiMe2(OH)⁺": "singlet", "SiMe2(OH)⁻": "singlet"}, "in_ωB97M-V_eV": {"adiabatic ionisation energy": 6.02, "adiabatic electron affinity": 1.0}}, {"species": "CH3", "name": "methyl radical", "spins": {"CH3": "doublet", "CH3⁺": "singlet", "CH3⁻": "singlet"}, "in_ωB97M-V_eV": {"adiabatic ionisation energy": 9.74, "adiabatic electron affinity": 0.05}}], "thresholds": [{"bond dissociation energy at 0 K": "SiMe3(OH) → SiMe2(OH) + CH3", "eV": {"ωB97M-V": 4.05, "PBE0-D3(BJ)": 3.82, "r²SCAN-D4": 3.65, "B2GP-PLYP-D3(BJ)": 3.88, "CCSD(T)": 3.98}, "agreement": "They agree on its sign, and span 0.40 eV (10% of ωB97M-V's).", "of_which_eV": {"zero-point": -0.21, "spin–orbit": 0.0}}, {"dissociative ionisation": "e⁻ + SiMe3(OH) → SiMe2(OH)⁺ + CH3 + 2 e⁻", "eV": {"ωB97M-V": 10.07, "PBE0-D3(BJ)": 10.04, "r²SCAN-D4": 9.92, "B2GP-PLYP-D3(BJ)": 10.0, "CCSD(T)": 10.17}, "agreement": "They agree on its sign, and span 0.25 eV (2% of ωB97M-V's).", "of_which_eV": {"zero-point": -0.2, "spin–orbit": 0.0}, "dissociation_energy_of_SiMe3(OH)⁺_into_these_in_ωB97M-V_eV": 0.71}, {"dissociative ionisation": "e⁻ + SiMe3(OH) → SiMe2(OH) + CH3⁺ + 2 e⁻", "eV": {"ωB97M-V": 13.79, "PBE0-D3(BJ)": 13.81, "r²SCAN-D4": 13.8, "B2GP-PLYP-D3(BJ)": 13.65, "CCSD(T)": 13.79}, "agreement": "They agree on its sign, and span 0.16 eV (1% of ωB97M-V's).", "of_which_eV": {"zero-point": -0.17, "spin–orbit": 0.0}, "dissociation_energy_of_SiMe3(OH)⁺_into_these_in_ωB97M-V_eV": 4.43}, {"dissociative attachment": "e⁻ + SiMe3(OH) → SiMe2(OH)⁻ + CH3", "eV": {"ωB97M-V": 3.05, "PBE0-D3(BJ)": 3.04, "r²SCAN-D4": 2.92, "B2GP-PLYP-D3(BJ)": 3.04, "CCSD(T)": 3.0}, "agreement": "They agree on its sign, and span 0.13 eV (4% of ωB97M-V's).", "of_which_eV": {"zero-point": -0.26, "spin–orbit": 0.0}}, {"dissociative attachment": "e⁻ + SiMe3(OH) → SiMe2(OH) + CH3⁻", "eV": {"ωB97M-V": 4.0, "PBE0-D3(BJ)": 3.89, "r²SCAN-D4": 3.78, "B2GP-PLYP-D3(BJ)": 3.93, "CCSD(T)": 3.93}, "agreement": "They agree on its sign, and span 0.22 eV (6% of ωB97M-V's).", "of_which_eV": {"zero-point": -0.24, "spin–orbit": 0.0}}, {"ion pair": "e⁻ + SiMe3(OH) → SiMe2(OH)⁺ + CH3⁻ + e⁻", "eV": {"ωB97M-V": 10.01, "PBE0-D3(BJ)": 10.11, "r²SCAN-D4": 10.05, "B2GP-PLYP-D3(BJ)": 10.05, "CCSD(T)": 10.12}, "agreement": "They agree on its sign, and span 0.11 eV (1% of ωB97M-V's).", "of_which_eV": {"zero-point": -0.23, "spin–orbit": 0.0}}]}, {"parts": [{"species": "SiMe3", "name": "trimethylsilyl radical", "spins": {"SiMe3": "doublet", "SiMe3⁺": "singlet", "SiMe3⁻": "singlet"}, "in_ωB97M-V_eV": {"adiabatic ionisation energy": 6.05, "adiabatic electron affinity": 0.92}}, {"species": "OH", "name": "hydroxyl radical", "spins": {"OH": "doublet", "OH⁺": "triplet", "OH⁻": "singlet"}, "in_ωB97M-V_eV": {"adiabatic ionisation energy": 12.98, "adiabatic electron affinity": 1.7}}], "thresholds": [{"bond dissociation energy at 0 K": "SiMe3(OH) → SiMe3 + OH", "eV": {"ωB97M-V": 5.65, "PBE0-D3(BJ)": 5.35, "r²SCAN-D4": 5.36, "B2GP-PLYP-D3(BJ)": 5.55, "CCSD(T)": 5.62}, "agreement": "They agree on its sign, and span 0.30 eV (5% of ωB97M-V's).", "of_which_eV": {"zero-point": -0.17, "spin–orbit": 0.0}}, {"dissociative ionisation": "e⁻ + SiMe3(OH) → SiMe3⁺ + OH + 2 e⁻", "eV": {"ωB97M-V": 11.7, "PBE0-D3(BJ)": 11.58, "r²SCAN-D4": 11.65, "B2GP-PLYP-D3(BJ)": 11.71, "CCSD(T)": 11.88}, "agreement": "They agree on its sign, and span 0.30 eV (3% of ωB97M-V's).", "of_which_eV": {"zero-point": -0.19, "spin–orbit": 0.0}, "dissociation_energy_of_SiMe3(OH)⁺_into_these_in_ωB97M-V_eV": 2.35}, {"dissociative ionisation": "e⁻ + SiMe3(OH) → SiMe3 + OH⁺ + 2 e⁻", "eV": {"ωB97M-V": 18.63, "PBE0-D3(BJ)": 18.3, "r²SCAN-D4": 18.35, "B2GP-PLYP-D3(BJ)": 18.48, "CCSD(T)": 18.55}, "agreement": "They agree on its sign, and span 0.33 eV (2% of ωB97M-V's).", "of_which_eV": {"zero-point": -0.21, "spin–orbit": 0.0}, "dissociation_energy_of_SiMe3(OH)⁺_into_these_in_ωB97M-V_eV": 9.28}, {"dissociative attachment": "e⁻ + SiMe3(OH) → SiMe3⁻ + OH", "eV": {"ωB97M-V": 4.73, "PBE0-D3(BJ)": 4.63, "r²SCAN-D4": 4.67, "B2GP-PLYP-D3(BJ)": 4.77, "CCSD(T)": 4.71}, "agreement": "They agree on its sign, and span 0.14 eV (3% of ωB97M-V's).", "of_which_eV": {"zero-point": -0.23, "spin–orbit": 0.0}}, {"dissociative attachment": "e⁻ + SiMe3(OH) → SiMe3 + OH⁻", "eV": {"ωB97M-V": 3.95, "PBE0-D3(BJ)": 3.77, "r²SCAN-D4": 3.74, "B2GP-PLYP-D3(BJ)": 3.81, "CCSD(T)": 3.84}, "agreement": "They agree on its sign, and span 0.21 eV (5% of ωB97M-V's).", "of_which_eV": {"zero-point": -0.17, "spin–orbit": 0.0}}, {"ion pair": "e⁻ + SiMe3(OH) → SiMe3⁺ + OH⁻ + e⁻", "eV": {"ωB97M-V": 9.99, "PBE0-D3(BJ)": 10.01, "r²SCAN-D4": 10.04, "B2GP-PLYP-D3(BJ)": 9.97, "CCSD(T)": 10.1}, "agreement": "They agree on its sign, and span 0.13 eV (1% of ωB97M-V's).", "of_which_eV": {"zero-point": -0.19, "spin–orbit": 0.0}}]}], "notes": ["In ωB97M-V the lowest dissociative ionisation here is e⁻ + SiMe3(OH) → SiMe2(OH)⁺ + CH3 + 2 e⁻, at 10.07 eV. It's the lowest in the other methods too.", "In ωB97M-V the lowest dissociative attachment here is e⁻ + SiMe3(OH) → SiMe2(OH)⁻ + CH3, at 3.05 eV. It's the lowest in the other methods too."]}, "structures": [{"species": "SiMe3(OH)", "spin": "singlet", "in_ωB97X-D3(BJ)": {"parts": [{"part": "Si", "count": 1, "Hirshfeld_charge_e": 0.44}, {"part": "Me", "count": 3, "distances_Å": {"Si–C": 1.87}, "Hirshfeld_charge_e": -0.1}, {"part": "OH", "count": 1, "distances_Å": {"Si–O": 1.665}, "Hirshfeld_charge_e": -0.17}], "angles_degrees": {"C–Si–C": [109, 111], "C–Si–O": [105, 110]}, "zero_point_energy_eV": 3.406, "atoms_Å": "Si 0.000 0.000 0.000; C 1.641 -0.860 0.256; H 2.257 -0.316 0.992; H 1.496 -1.887 0.628; H 2.217 -0.916 -0.682; C -0.987 0.031 1.578; H -0.448 0.577 2.368; H -1.181 -0.991 1.939; H -1.959 0.526 1.422; C 0.308 1.734 -0.629; H -0.640 2.271 -0.790; H 0.907 2.312 0.095; H 0.860 1.725 -1.583; O -0.935 -0.850 -1.083; H -0.582 -0.970 -1.969"}}, {"species": "SiMe3(OH)⁺", "spin": "doublet", "⟨S²⟩_in_ωB97M-V": 0.75, "starts_relaxed": {"by the learned potential": 24, "by DFT": 2}, "in_ωB97X-D3(BJ)": {"parts": [{"part": "Si", "count": 1, "Hirshfeld_charge_e": 0.58, "Hirshfeld_spin": 0.15}, {"part": "Me", "count": 1, "distances_Å": {"Si–C": 2.216}, "Hirshfeld_charge_e": 0.32, "Hirshfeld_spin": 0.67}, {"part": "Me", "count": 2, "distances_Å": {"Si–C": 1.835}, "Hirshfeld_charge_e": 0.06, "Hirshfeld_spin": 0.05}, {"part": "OH", "count": 1, "distances_Å": {"Si–O": 1.608}, "Hirshfeld_charge_e": -0.04, "Hirshfeld_spin": 0.07}], "angles_degrees": {"C–Si–C": [99, 100, 122], "C–Si–O": [99, 112, 118]}, "zero_point_energy_eV": 3.341, "atoms_Å": "Si 0.000 0.000 0.000; C -1.432 1.678 0.209; H -0.916 2.247 0.992; H -2.330 1.121 0.499; H -1.378 2.058 -0.819; C -0.892 -1.049 -1.213; H -1.861 -1.405 -0.833; H -0.259 -1.932 -1.420; H -1.048 -0.516 -2.163; C 1.496 0.950 -0.461; H 1.804 1.635 0.343; H 1.354 1.510 -1.397; H 2.309 0.218 -0.615; O 0.043 -0.481 1.533; H -0.512 -1.173 1.915"}}], "run_times": ["ωB97X-D3(BJ) relaxations of a neutral species, with its vibrations, and its single points in four functionals and with spin–orbit coupling, and its ions at that structure, its Hartree–Fock orbitals and its dipole in small fields, in PySCF, 5 runs (2 to 15 atoms): 21 to 704 s each on 4 vCPUs (AMD EPYC).", "CCSD(T) in a quadruple-zeta basis, in PySCF, 9 runs (11 to 15 atoms): 53 to 903 s each on 8 vCPUs (AMD EPYC).", "search over the ions' shapes, conformers and spins, with the learned potential OrbMol-v2, 4 runs (4 to 15 atoms): 24 to 53 s each on 4 vCPUs (AMD EPYC).", "ωB97X-D3(BJ) relaxations of a cation, with its vibrations, and its single points in four functionals and with spin–orbit coupling, in PySCF, 5 runs (2 to 15 atoms): 16 to 915 s each on 4 vCPUs (AMD EPYC).", "ωB97X-D3(BJ) relaxations of an anion, in PySCF (15 atoms): 212 s on 4 vCPUs (AMD EPYC).", "ωB97X-D3(BJ) relaxations of an anion, with its vibrations, and its single points in four functionals and with spin–orbit coupling, in PySCF, 4 runs (2 to 13 atoms): 16 to 502 s each on 4 vCPUs (AMD EPYC).", "CCSD(T) in a quadruple-zeta basis, in PySCF, 6 runs (2 to 4 atoms): 8 to 14 s each on 4 vCPUs (AMD EPYC)."]}